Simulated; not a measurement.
{"formula": "La", "space_group": "P6_3/mmc", "property": "relaxed structure and ground state", "method": {"name": "LDA", "program": "dft", "in_general": "The crystal is relaxed with density functional theory in a plane-wave PAW code, using LDA, the local density approximation, with spin. DFT starts from a learned potential's guess (PET-MAD or PET-OMat) where that lies near the starting structure, and from the starting structure too where the guess goes far. A few collinear magnetic orders are tried wherever a moment survives, and the relaxation keeps the starting symmetry unless such an order lowers it. All this is at 0 K, for perfectly ordered crystals, without zero-point energy, spin–orbit coupling, a Hubbard U or long-range dispersion forces."}, "notes": ["Formation energy: 0.000 eV per atom, from double hcp La (space group P6_3/mmc)."], "structure": {"cell": {"a": 3.595, "c": 11.507}, "sites": [["La", "2a", 0, 0, 0], ["La", "2c", "1/3", "2/3", 0.25]], "relaxed_in": "LDA", "starting_structure": "a measured one from the Crystallography Open Database", "before_relaxation": {"space_group": "P6_3/mmc", "cell": {"a": 3.77, "c": 12.159}, "sites": [["La", "2a", 0, 0, 0], ["La", "2c", "1/3", "2/3", 0.25]]}}, "values": {"volume_Å3_per_atom": 32.2, "density_g_per_cm3": 7.16, "formation_energy_eV_per_atom": 0.0, "band_gap_eV": 0.0, "magnetic_order": "none"}, "measured": ["Measured at an unlisted temperature: a = 3.770 Å and c = 12.159 Å (Wyckoff, Crystal Structures, volume 1, 1963; COD 9008525). The relaxed volume is 13.9% smaller."], "notes_on_the_results": {"notes": ["Relaxed La: space group P6_3/mmc, 4 atoms in the primitive cell, 32.20 Å³ per atom, 7.16 g/cm³", "Neighbours: La1 has 12 La (6 at 3.55 and 6 at 3.59 Å) [cuboctahedron]. La2 has 12 La (6 at 3.55 and 6 at 3.59 Å) [anticuboctahedron].", "Magnetism: no moments. No lower state came from starting with parallel or opposed spins.", "Band gap (LDA): none, so it is a metal. The density of states at the Fermi level, averaged over about 0.1 eV, is 1.47 per eV per atom."]}, "run_times": {"this_calculation": ["LDA single point, 6 runs: from 1 s (4 atoms, 300 k-points, light settings) to 16 s (8 atoms, 150 k-points, spin-polarised, light settings) on 4 vCPUs (AMD EPYC), summing to 37 s.", "LDA relaxation, 2 runs (4 atoms): 8 s (400 k-points, 5 steps) and 21 s (2,166 k-points, 4 steps) on 4 vCPUs (AMD EPYC).", "LDA single point with band energies (4 atoms, 484 k-points, bands at 148 k-points): 6 s on 4 vCPUs (AMD EPYC).", "Together these used 4.8 vCPU-minutes."]}}